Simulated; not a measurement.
{"step": "CO2* → CO* + O*", "covered_by": "O*, 6 in the cell, or 5.8 a nm²", "face": "Ir(111)", "about": "Part of a network of reactions for the thermal atomic layer deposition of Ir on itself. The slab was cut from the crystal at rev-vdW-DF2's lattice (a = 3.859 Å), and is 11.1 Å thick, with its lowest 67% of atoms held. In rev-vdW-DF2's tests of this slab with Cl, CO and an adatom, a finer k-mesh than the energies' moved an energy of adsorption by up to 0.02 eV (1.0%), a wider cell (where the site was the same) by 0.05 eV (2.3%), and more held layers by 0.06 eV (2.9%), where the percentages are of those energies' mean size.", "method": "Plane-wave PAW DFT in our DFT code. rev-vdW-DF2 made the structures and vibrations, from starts that learned potentials proposed, and r²SCAN+rVV10, optB88-vdW and RPBE are single points on those structures. optB88-vdW is close kin to rev-vdW-DF2, so their agreement shows little. RPBE has no dispersion, so it binds large fragments too weakly, to the slab and to each other. A star marks what is adsorbed. Energies are electronic, with no zero-point energy unless they say so. PET-MAD ran with D3 dispersion. The slab is Ir96, with its lowest 64 atoms held, in a cell of 1.03 nm² by 27.5 Å, with a dipole correction. Its k-mesh is 2×2 shifted for structures and 3×3 shifted for energies, which are extrapolated from a Gaussian smearing of 0.2 eV. Each energy had a search for lower electronic states. rev-vdW-DF2's also tested for a magnet, and the other methods have spin only where it found one. In a bond or a structure the slab's atoms are marked (s) and the layer's (l), and z is from the slab's highest atom under the layer alone. Atoms count as bonded within 1.22 times the sum of their covalent radii plus 0.1 Å, and hollows of different stacking aren't told apart. Wavenumbers are with the slab held still, so by the reduced mass the stretch of a bond to one of its atoms is too low, by up to about half where that atom is much the lighter. The layer is held still too, so the stretch of a heavy atom's bond to one of its light atoms can be several times too low. The layer's copies are spectators, and whatever the equation names is added to them. Every structure has that same count, which stay whole on the slab but are arranged anew, and its energy is taken against the layer alone, as its own search arranged it, which needn't be the lowest way. What is added can squeeze the spectators into the rest of a small cell, which can cost more than on a wide face at this coverage. Only a metal atom that is added, bare or in a complex, may bond to spectators, and not if one of its ligands is their like. Any other bond to one counts as another species, and so as another step. Whether such a layer would form, or last at a process's temperature, isn't tested here. Each reactant and product is at its lowest found, in a cell of its own with the whole layer.", "the_layer_alone_in_rev-vdW-DF2": {"copies_by_their_bonds": {"O to 3 Ir": 6}}, "search": "The learned potential PET-MAD began 18 scans and 40 guesses with the bonds half made, tried tops in 64 further arrangements of the spectators, and refined the lowest. DFT tried 3 of its lowest paths, and a lower one may exist. Moves between sites, of the spectators too, are taken to be faster than the step.", "known_errors": ["Against 15 barriers of small molecules on Ru, Rh, Ir and NiAl, derived from measurements (three are those of functionals that match molecular beams, one of them RPBE), the mean absolute error was 0.41 eV (46% of the mean size) in rev-vdW-DF2, 0.50 (55%) in r²SCAN+rVV10, 0.35 (39%) in optB88-vdW and 0.16 (18%) in RPBE. On average rev-vdW-DF2 put the 7 from the gas 0.56 eV (77%) too low, the 5 splittings on the surface 0.29 eV (31%) too low and the 3 recombinations 0.28 eV (22%) too high. In rev-vdW-DF2, 29 differences between them of over 0.2 eV (0.87 on average) were 58% off, and 86% had the right sign. So rev-vdW-DF2 missed our pass mark (0.2 eV and 25%, with differences under 50% off and 85% right in sign). RPBE met it. Trends between faces are barely tested. No measured case had a halogen, a precursor or a large ligand, or was on Mo or a silicide.", "That check is of clean faces. Among spectators only two values were checked, water's binding among O on Ru and CO's barrier to burning among O on Rh (with 0.44 of a layer, against the measured 0.5), and the mean absolute error was 0.18 eV (20% of the mean size) in rev-vdW-DF2, 0.33 (37%) in r²SCAN+rVV10, 0.18 (21%) in optB88-vdW and 0.27 (30%) in RPBE. These are too few for a pass.", "A lower arrangement may exist. A fragment that is no step's reactant has seldom had such a start.", "Of 161 random states and tops on covered faces, a search twice as long from another seed found one lower by over 0.1 eV for 29 (18%), by 1.12 eV at most, and only a higher one for 25. It found one for 1 of the 2 that had none.", "In 14 random cases with no spin in the narrower cells, VASP's r²SCAN+rVV10 gave the saddles' heights over their two ends within 0.008 eV of this program's on average (1.0% of their mean size), and 0.04 eV at worst."], "outcome": "The top is a saddle that was converged on DFT's forces, with a negative curvature along its mode. DFT relaxations from its two sides gave the structures before and after it. Those could stop at 0.05 eV/Å, so either may be a shelf and no true minimum.", "top_above_the_reactants_eV": {"covered": {"rev-vdW-DF2": 0.9, "r²SCAN+rVV10": 0.88, "optB88-vdW": 0.98, "RPBE": 1.36, "range": "0.48 eV, 47% of their mean size (0.10 eV without RPBE)"}, "clean": {"rev-vdW-DF2": 0.49, "r²SCAN+rVV10": 0.42, "optB88-vdW": 0.55, "RPBE": 0.99}}, "top_above_the_free_molecule_eV": {"covered": {"rev-vdW-DF2": 0.65, "r²SCAN+rVV10": 0.51, "optB88-vdW": 0.67, "RPBE": 1.51, "range": "1.00 eV, 120% of their mean size (0.16 eV without RPBE)", "signs": "agree"}, "clean": {"rev-vdW-DF2": 0.32, "r²SCAN+rVV10": 0.16, "optB88-vdW": 0.32, "RPBE": 1.09}}, "top_above_the_products_eV": {"covered": {"rev-vdW-DF2": 1.15, "r²SCAN+rVV10": 1.32, "optB88-vdW": 1.17, "RPBE": 1.15, "range": "0.17 eV, 14% of their mean size (0.17 eV without RPBE)"}, "clean": {"rev-vdW-DF2": 1.28, "r²SCAN+rVV10": 1.42, "optB88-vdW": 1.3, "RPBE": 1.35}}, "reaction_energy_eV": {"covered": {"rev-vdW-DF2": -0.25, "r²SCAN+rVV10": -0.45, "optB88-vdW": -0.18, "RPBE": 0.21, "range": "0.66 eV, 242% of their mean size (0.27 eV without RPBE)", "signs": "differ, but only by RPBE's"}, "clean": {"rev-vdW-DF2": -0.8, "r²SCAN+rVV10": -0.99, "optB88-vdW": -0.75, "RPBE": -0.36}}, "rise_of_the_top_from_the_clean_face_eV": {"rev-vdW-DF2": 0.34, "r²SCAN+rVV10": 0.35, "optB88-vdW": 0.35, "RPBE": 0.42, "range": "0.08 eV, 22% of their mean size (0.01 eV without RPBE)", "signs": "agree"}, "rates": {"about": "By transition-state theory, at kT/h over the highest in free energy of the top and the two sides, with no tunnelling, diffusion or count of equivalent paths. Where two fragments meet, a constant is per site, and is to be multiplied by both coverages. The adsorbate's atoms vibrate harmonically on a rigid slab, with imaginary modes and those under 50 cm⁻¹ raised to that, which understates the entropy of what is loosely bound. They leave out the layer's own vibrations and the entropy of its arrangements.", "°C": [200, 300, 400], "forward": {"rev-vdW-DF2_zero_point_change_to_the_top_eV": -0.06, "rev-vdW-DF2_prefactor_over_the_top_at_300_°C_per_s": "6.3e+10", "log10_rate_constant_per_s": {"rev-vdW-DF2": [1.9, 3.4, 4.5], "r²SCAN+rVV10": [2.1, 3.6, 4.7], "optB88-vdW": [0.9, 2.6, 3.9], "RPBE": [-3.1, -0.7, 1.0], "range": [5.2, 4.3, 3.7], "range_without_RPBE": [1.2, 1.0, 0.8]}}, "backward": {"rev-vdW-DF2_zero_point_change_to_the_top_eV": -0.04, "rev-vdW-DF2_prefactor_over_the_top_at_300_°C_per_s": "5.5e+12", "log10_rate_constant_per_s": {"rev-vdW-DF2": [0.8, 3.0, 4.4], "r²SCAN+rVV10": [-1.0, 1.4, 3.1], "optB88-vdW": [0.7, 2.8, 4.3], "RPBE": [0.8, 3.0, 4.4], "range": [1.8, 1.6, 1.3], "range_without_RPBE": [1.8, 1.6, 1.3]}}, "from_the_gas": {"about": "Of an ideal gas that is trapped at every collision, and then either leaves or takes this step, on 15 sites a nm². It assumes a free way to where the path begins, which may be a ready hole in the layer, so the real chance may be orders of magnitude lower.", "collisions_per_site_and_s_at_10_Pa": [12000.0, 11000.0, 10000.0], "log10_chance_per_collision_if_the_way_in_is_free": {"rev-vdW-DF2": [-10.0, -8.8, -7.8], "r²SCAN+rVV10": [-8.4, -7.5, -6.7], "optB88-vdW": [-10.2, -8.9, -8.0], "RPBE": [-19.1, -16.3, -14.2], "range": [10.7, 8.8, 7.5], "range_without_RPBE": [1.8, 1.4, 1.3]}}}, "in_rev-vdW-DF2": {"apart": {"CO2*": "no bond to the slab", "CO*": "C to 1 Ir", "O*": "O to 3 Ir"}, "along_the_path": {"before": {"eV_against_the_top_on_the_structures_mesh": -0.22, "parting_O1–C2_Å": 1.39, "bonded": "O to 2 Ir; C to 1 Ir"}, "top": {"eV_against_the_top_on_the_structures_mesh": 0.0, "parting_O1–C2_Å": 1.81, "bonded": "O to 2 Ir; C to 1 Ir"}, "after": {"eV_against_the_top_on_the_structures_mesh": -1.11, "parting_O1–C2_Å": 3.13, "bonded": "O to 3 Ir; C to 1 Ir"}}, "at_the_top": {"bonds_to_the_slab_Å": {"O1–Ir(s)": [2.08, 2.09], "C2–Ir(s)": [1.97]}, "own_bonds_Å": {"C2–O3": 1.16}, "bader_charge_e": -0.69, "bader_charges_e": {"O1": -0.72, "C2": 1.11, "O3": -1.07}, "work_function_eV": {"the_layer_alone": 6.13, "with_it": 6.46}, "wavenumbers_cm-1": "360i 70 164 266 329 425 483 593 1922", "to_the_nearest_spectators_Å": ["O1–O(l) 3.41", "C2–O(l) 3.41", "C2–O(l) 3.59"], "structure_Å": "O1 0.00 0.00 1.51; C2 -0.04 1.78 1.82; O3 -0.06 2.04 2.95; Ir(s) -1.34 -0.04 -0.09; Ir(s) 1.32 -0.02 -0.09; Ir(s) 0.00 2.34 -0.07; O(l) 1.37 -3.11 1.22; O(l) -2.67 3.87 1.22; O(l) 2.78 3.93 1.22"}}, "notes": ["In RPBE the reactant lies above the free molecule at this structure, so barriers and rates from that state mean little there."], "run_times": ["a search for a fragment's layers with the learned potential PET-MAD (114 atoms): 1,346 s on 16 vCPUs (AMD EPYC).", "anneals by molecular dynamics, and relaxations with a learned potential, and not DFT (102 atoms): 136 s on one shared H100.", "relaxations with a learned potential, and not DFT (102 atoms): 1 s on one shared H100.", "rev-vdW-DF2 relaxation of a slab in our DFT code, 4 runs (102 atoms): 75 to 103 s each on 16 vCPUs (AMD EPYC).", "rev-vdW-DF2 single point on a slab in our DFT code, with a search for lower electronic states, 3 runs (102 to 105 atoms): 43 to 461 s each on 16 vCPUs (AMD EPYC).", "a search for a fragment's poses with the learned potential PET-MAD (99 atoms): 203 s on 16 vCPUs (AMD EPYC).", "a search for a step's saddles with the learned potential PET-MAD, 2 runs (99 to 105 atoms): 1,035 to 1,227 s each on 16 vCPUs (AMD EPYC).", "a search for a fragment's poses among spectators with the learned potential PET-MAD (105 atoms): 259 s on 16 vCPUs (AMD EPYC).", "rev-vdW-DF2 search for a saddle and its ends in our DFT code, with the learned potential PET-MAD choosing the steps (105 atoms): 1,826 s on 16 vCPUs (AMD EPYC).", "r²SCAN+rVV10 single point on a slab in our DFT code, with a search for lower electronic states, 2 runs (102 to 105 atoms): 228 to 291 s each on 16 vCPUs (AMD EPYC).", "optB88-vdW single point on a slab in our DFT code, with a search for lower electronic states, 2 runs (102 to 105 atoms): 60 to 73 s each on 16 vCPUs (AMD EPYC).", "RPBE single point on a slab in our DFT code, with a search for lower electronic states, 2 runs (102 to 105 atoms): 55 to 61 s each on 16 vCPUs (AMD EPYC).", "rev-vdW-DF2 force constants of an adsorbate by finite differences in our DFT code (105 atoms): 389 s on 16 vCPUs (AMD EPYC)."]}